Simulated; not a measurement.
{"formula": "Ce3YN4", "space_group": "Cmmm", "property": "optical response and colour of a metal", "method": {"name": "r²SCAN", "program": "dft", "known_error": "In our tests on 21 metals, its reflectance near 633 nm missed the measured one by 4 percentage points in the median, but by 19 to 28 in copper, TiN and AuAl₂, and in an earlier test by 38 in VN."}, "notes": ["The spectrum is that of independent particles, without local fields or spin–orbit coupling. The free electrons' damping isn't calculated, but taken as 0.1 eV. The transitions between bands are smeared by 0.1 eV, and their lifetimes, which would smooth peaks and dips, are left out.", "A reflectance is a flat surface's at normal incidence, and the colour is that of its mirror reflection in daylight. They and ε are means over polarisations. The film is free-standing and has that mean ε, and the sunlight is AM1.5G. The sphere is far smaller than the wavelength, and a value for a range is a mean over photon energy. The dip is the lowest clear local minimum from 390 to 750 nm, and its place is only rough.", "These are the figures of the magnetic order that is given, and can change much with that order. The plasma energy and colour can be far off if the moments are false. Correlation, which makes the electrons of a narrow f band heavier, is left out, so the real plasma energies are probably lower. r²SCAN misplaces the f levels of Ce, so the transitions from or to them are unreliable.", "The lowest plasmon is taken as the first energy at which ε₁ rises through zero with an ε₂ under 2, or under 5 if that zero is sharp. The strongest peak of energy loss can lie far higher. Over 8 eV ε₁ often grazes zero, so the plasmon can be many eV wide, and another zero could have counted. Its energy hasn't been tested against measurement.", "The remaining notes are on the crystal's structure and ground state.", "r²SCAN leaves the 4f electron of trivalent Ce at the Fermi level, which can make an insulator a metal. A partly filled 4f shell has several states in r²SCAN, and a calculation can end in one that is up to 0.1 eV per atom above the lowest.", "r²SCAN can give a metal moments that are too large, or that the real one lacks, and can choose the wrong order."], "caution": "The crystal's structure or ground state is in some doubt; see the notes after the results.", "structure": {"cell": {"a": 7.127, "b": 10.064, "c": 3.557}, "sites": [["Ce", "2a", 0, 0, 0], ["Ce", "4f", 0.25, 0.25, 0.5], ["Y", "2b", 0.5, 0, 0], ["N", "4h", 0.2537, 0, 0.5], ["N", "4i", 0, 0.2531, 0]], "relaxed_in": "r²SCAN", "starting_structure": "a calculated one from the Alexandria database"}, "values": {"unscreened_plasma_energy_of_free_electrons_eV": 2.93, "least_unscreened_plasma_energy_over_polarisations_eV": 2.87, "polarisation_of_plasmon_and_onset": "none, as they are those of the mean ε", "lowest_plasmon_eV": 12.81, "interband_onset_eV": null, "reflectance_percent": {"450 nm": 24, "550 nm": 37, "633 nm": 26, "650 nm": 25}, "permittivity_at_633_nm": {"ε1": 8.1, "ε2": 4.0}, "dip_in_reflectance": {"wavelength_nm": 440, "reflectance_percent": 24}, "interband_ε2": {"0.5 eV": 19, "0.75 eV": 12, "1 eV": 8.1, "1.25 eV": 4.8, "1.5 eV": 4.3, "2 eV": 4.3, "3 eV": 4.9, "5 eV": 4.5}, "colour_CIELAB": {"L*": 64, "a*": -12, "b*": 12, "C*": 17}, "sunlight_absorbed_by_an_opaque_piece_percent": 65, "daylight_through_a_10_nm_film_percent": 46, "width_of_hyperbolic_range_eV": 0.0, "absorption_of_a_small_sphere_in_water_um2_per_um3": {"400 to 700 nm": 13, "700 to 1350 nm": 13}, "mean_interband_ε2_from_800_to_2500_nm": 8.7}, "ground_state": {"method": "r²SCAN", "program": "dft", "energy_above_hull_meV_per_atom": 16, "magnetic_order": "ferromagnetic", "kind_of_order_is_decided_in_this_method": false}, "notes_on_the_results": {"notes": ["The free electrons' plasma energy is 2.93 eV (2.9 along a, 3.0 along b and 2.9 along c). The mean ε₁ first rises through zero at 1.27 eV, but with an ε₂ of 5.1 that is too damped to count as a plasmon. The lowest zero that is sharp, or has little loss, is the plasmon at 12.81 eV.", "Up to 8 eV, the mean ε₂ of the transitions between bands has local peaks of 10 at 2.3 eV and 8.2 at 4.2 eV. It is already over 1 at 0.3 eV, the lowest energy that is looked at, so no onset is given. A clear window, in which it stays under 1 just above the plasmon, is looked for only where the plasmon lies under 5 eV.", "Between 0.5 and 5 eV, a small sphere of it in water absorbs with its most prominent peak at 4.97 eV, where its cross-section for each volume is 62 μm² per μm³ and ε is 0.56 + 4.6i for the polarisation that absorbs most. The sphere's plasmon needs ε₁ near −3.5 and a small ε₂.", "The remaining notes are on the crystal's structure and ground state.", "The magnetic order is undecided, since the lowest states are too close to rank with confidence."]}, "run_times": {"this_property": ["r²SCAN single point with independent-particle optics (8 atoms, 704 k-points, 80 empty bands, k·p interpolation between the k-points, spin-polarised): 16 min on 16 vCPUs (AMD EPYC)."]}}